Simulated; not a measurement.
{"formula": "AgC3O5N5", "space_group": "P2_1/c", "property": "point defect", "of": {"defect": "S on O's site", "site": ["O", "4e", 0.4241, 0.0526, 0.2781]}, "method": {"name": "r²SCAN supercell at one k-point, searched from several starting structures in PBEsol, corrected for its size, and set against HSE06's band edges", "program": "VASP 6.6.1, with our DFT code for the band edges and the permittivity, and pydefect 0.10.1 for the correction"}, "notes": ["An electron that might trap itself beside it wasn't sought. Only the nearest neighbours are listed, so longer bonds may be left out.", "The remaining notes are on the crystal's structure and ground state.", "r²SCAN puts Cu's and Ag's filled d levels too high, so such a compound's gap is typically 0.8 to 1.5 eV too narrow, and can close."], "caution": "Some of these results are doubtful; see the notes after them.", "structure": {"cell": {"a": 10.09, "b": 5.091, "c": 14.322, "beta": 103.53}, "sites": [["Ag", "4e", 0.1285, 0.1582, 0.1314], ["C", "4e", 0.2149, 0.5266, 0.3564], ["C", "4e", 0.3201, 0.1505, 0.8413], ["C", "4e", 0.4531, 0.2052, 0.9017], ["O", "4e", 0.0546, 0.66, 0.7954], ["O", "4e", 0.0969, 0.6635, 0.4681], ["O", "4e", 0.1786, 0.6768, 0.2042], ["O", "4e", 0.2292, 0.1791, 0.9966], ["O", "4e", 0.4241, 0.0526, 0.2781], ["N", "4e", 0.1456, 0.6885, 0.2831], ["N", "4e", 0.1771, -0.008, 0.9428], ["N", "4e", 0.3056, 0.1994, 0.2656], ["N", "4e", 0.4714, 0.5977, 0.5139], ["N", "4e", 0.4882, 0.6112, 0.1387]], "relaxed_in": "r²SCAN", "starting_structure": "a measured one from the Crystallography Open Database"}, "values": {"stable_charges": null, "transition_levels": null, "formation_energy_with_fermi_level_at_valence_band_top_eV": null, "formation_energy_with_fermi_level_in_mid_gap_eV": null}, "ground_state": {"method": "r²SCAN", "program": "our DFT code", "energy_above_hull_meV_per_atom": 906, "magnetic_order": "none"}, "notes_on_the_results": {"notes": ["Charges from +2 to −2 were calculated, in a supercell of 112 atoms whose images lie 10.2 Å apart. There, at one mean-value k-point, away from Γ, VASP relaxed 17 defect structures with PBEsol, and then, with r²SCAN, the best at each charge that the defect held. A relaxation stops, often at its first step in the second functional, once it is predicted to gain under 4 meV more in the first or 8 meV in the second, and that gain is counted. One that runs out of steps may have up to 50 meV left. The size correction (after Kumagai and Oba) uses a static permittivity of 4.0 to 5.4 by axis. Of three sites it is on the one that is lowest at a charge of 0, by 1.24 and 1.42 eV in PBEsol. Its other charges were started only there, and on another site its levels may differ. Of the five sites that O has, only three were calculated.", "The band edges are HSE06's, by our DFT code, 2.7 eV apart. Aligned by the mean electrostatic potential, HSE06's valence-band top lies 0.76 eV below r²SCAN's, and its conduction-band bottom 0.48 eV above r²SCAN's, whose gap is 1.46 eV with the supercell's settings. Unless it is said below, a deep level stays put while those edges move, so its depth changes by that edge's shift.", "The defect's levels aren't settled, since at a charge of −2 a run didn't finish or didn't settle.", "The study goes on without counting those runs of the defect, so none of the numbers below is settled. That leaves no calculated state at a charge of −2, though one there may be stable. It may lie far lower, so any formation energy below may be far too high, and any charge beyond those that were calculated is a guess. The states that are counted give no level in the gap.", "At a charge of 0, it has 2 N at 1.59 to 1.63 Å, where O had 2 N at 1.34 to 1.39 Å, and lies 0.3 Å off the site.", "Formation energy, not settled: −1.94 eV with the Fermi level in mid-gap (−1.94 eV at the valence-band top and −1.94 eV at the conduction-band bottom), with chemical potentials, counted from the elements at 0 K, of −0.37 eV for S and −2.05 eV for O, in equilibrium with elemental Ag, elemental C, solid CO₂ from the Materials Project and solid Ag₂S from the Materials Project. By these energies the crystal can't form from N₂ and O₂ at 1000 K and 1 bar (−1.03 eV for N and −1.10 eV for O), so, of the growths that its competing phases allow, the one that needs the least of those gases is taken, whether or not it is the best. Where the energy is below zero, the defect would form until it had moved the Fermi level. These energies put the crystal 900 meV per atom above its competing phases of other formulas, so it is taken as level with them, which narrows the chemical potentials' range or fixes them.", "At a charge of −2 at least one starting structure didn't settle, or rearranged the whole cell, and is left out."], "on_the_method": {"known_error": "This sort of defect wasn't checked systematically, but donors' levels deeper than 0.1 eV were 0.4 eV from measured ones on average, and anion vacancies' 0.6 eV; formation energies were 0.5 eV off for Schottky and Frenkel pairs, nearly all in halides, and a like calculation of neutral oxygen vacancies was 0.8 eV off."}}, "run_times": {"this_property": ["Our DFT code, r²SCAN single point (56 atoms, 18 k-points): 10 s on 16 vCPUs (AMD EPYC).", "Our DFT code, HSE06 single point with band energies (56 atoms, 18 k-points, bands at 4 k-points): 7.4 min on 32 vCPUs (AMD EPYC).", "Our DFT code, r²SCAN single point with band energies (56 atoms, 30 k-points, bands at 4 k-points): 18 s on 16 vCPUs (AMD EPYC).", "Our DFT code, r²SCAN DFPT Γ-point phonons, permittivity and Born charges with their ground state (56 atoms, 36 k-points, further k-points of its own for the field's response): 6.7 min on 16 vCPUs (AMD EPYC).", "pydefect, finite-size charge corrections, 9 runs: 2 to 4 s each on 4 vCPUs, summing to 27 s.", "Its runs, timed or not, include those on the perfect crystal, and any on an element, but not those behind its hull of competing phases."]}}